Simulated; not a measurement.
{"formula": "Ca2GaSi2", "space_group": "C2/m", "property": "Bader charges", "method": {"name": "r²SCAN, with Bader's analysis of the density", "program": "our DFT code", "known_error": "In our tests on over 100 crystals, our DFT code's and VASP's mean charges of an element differed by 0.01 e in the median, and by about 0.3 e at most, in perchlorates, where our DFT code's match a calculation with all the electrons."}, "notes": ["Sites are numbered by element in the order of the structure's list, and are given only where an element's atoms differ by 0.05 e or more.", "A Bader charge is not an oxidation state: in a salt it's usually smaller, and in an alloy it also counts how the atoms share the space.", "Our own script averages the atoms' charges, and gives any maximum of the density on a bond between two like atoms of a non-metal or metalloid to those atoms.", "Electrons between the atoms, as in an electride, count as an atom's unless the density has a maximum there."], "structure": {"cell": {"a": 11.124, "b": 4.263, "c": 10.479, "beta": 115.64}, "sites": [["Ca", "4i", 0.108, 0, 0.409], ["Ca", "4i", 0.2828, 0, 0.8438], ["Ga", "4i", 0.4529, 0, 0.1935], ["Si", "4i", 0.048, 0, 0.9222], ["Si", "4i", 0.3933, 0, 0.3926]], "relaxed_in": "r²SCAN", "starting_structure": "a calculated one from the Alexandria database"}, "values": {"mean_charges_e": {"Ca": 1.35, "Ga": -0.62, "Si": -1.04}, "charges_of_unlike_sites_e": {"Si1": -0.8, "Si2": -1.28}, "mean_basin_volumes_Å3": {"Ca": 14.7, "Ga": 24.5, "Si": 29.0}}, "ground_state": {"method": "r²SCAN", "program": "our DFT code", "energy_above_hull_meV_per_atom": 56, "magnetic_order": "none"}, "run_times": {"this_property": ["Our DFT code, r²SCAN single point with Bader charges (10 atoms, 480 k-points): 16 s on 16 vCPUs (Intel Xeon)."]}}